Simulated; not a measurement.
{"material": "amorphous SiO₂/largely crystalline HfO₂ with an oxide layer of 75% V and 25% Ta", "family": "dipole layers between amorphous silica and largely crystalline hafnia", "design": {"dopant": "Ta", "codopant": "V", "share": 75}, "added_cations_1e14_per_cm2": {"Ta": 1.81, "V": 5.44}, "method": "Learned potentials made this structure. NEP89 quenched the two films, and PET-MAD relaxed them, and then, with every mass set to 25 u, melted the middle of the stack at 5000 K, held it at 3200 K for 4.5 ps, cooled it to 1400 K in 9 ps and then to 100 K, and relaxed it. r²SCAN at 500 eV (PAW, Γ point, dipole correction) then relaxed it for up to 12 steps, towards 0.12 eV/Å. Atoms tagged 0 stayed where the potentials put them, and those tagged 2 moved as one body. The undoped stacks' and crystalline oxides' values were calculated beforehand in the DFT code, with the same PAW files. A threshold shift is the vacuum step of a blank, which is the same stack with a layer of HfO₂, less this stack's.", "check_against_measurements": "This method missed its check: for six elements, differences between mean shifts were 0.32 V off, where 0.25 was allowed and predicting no change gives 0.44. That supports a large change's direction, and not its size. The other quantities are unchecked. No measured shift was compared for V.", "limits": "There is no silicon channel, gate metal or fixed charge, and the layer was put at the interface by hand. The potentials have no explicit long-range electrostatics. PET-MAD's energies favour large dipoles more than r²SCAN's do, so it probably exaggerates differences between layers. The slab's free faces can set its gap. The melt's height is fixed by an assumed volume for each oxide, which the added thickness mostly repeats.", "note": "This is one small glass. Its step scatters from glass to glass by 0.6 to 1.2 V, depending on the layer, so only the mean of many is a prediction. A state's shares are as the DFT code divides it among the atoms, and another division would give other shares.", "zero_of_the_shifts": "The blank only adds HfO₂ to HfO₂, which should shift nothing, yet its vacuum step lies 0.26 ± 0.05 V from that of the stack with no layer, for an unknown cause. So the zero of these shifts is unsure by about that much, and those from the blank were mostly more negative than the measured ones.", "threshold_shift_of_all_cells_V": {"mean": -0.383, "standard_error": 0.068, "cells": 124, "mean_from_the_stack_with_no_layer": -0.123}, "r2SCAN": {"vacuum_step_hafnia_less_silica_eV": -1.669, "slab_gap_eV": 1.879, "highest_filled_state_shares": {"Si": 0.0, "O": 0.95, "Hf": 0.04, "Ta": 0.01, "V": 0.0}, "lowest_empty_state_shares": {"Si": 0.0, "O": 0.23, "Hf": 0.01, "Ta": 0.0, "V": 0.75}, "threshold_shift_V": -0.172, "largest_force_left_eV_per_angstrom": 0.193, "dopants": {"Ta": {"effective_coordination_number": 5.16, "oxygen_bond_angstrom": 1.966, "share_of_its_oxygens_on_Si": 0.0, "share_of_its_oxygens_on_Hf": 0.82}, "V": {"effective_coordination_number": 3.5, "oxygen_bond_angstrom": 1.714, "share_of_its_oxygens_on_Si": 0.14, "share_of_its_oxygens_on_Hf": 0.55}}, "Si_O_Si_bridges": 45, "oxygens_on_one_Si": 6, "O_O_bonds": 0}, "structure_from_the_learned_potentials": {"cell_angstrom": [10.5, 10.5, 30.0], "elements": "Si O O O O Si Si O O O Si O Si O O Si Si O Si Si O O O O O O O Si O O Si O O O O O O O Si O Si Si O O Si O Si O O O O Si O O O O Si O O O Si O O Si O O Si O O Si Si Si O O O O Hf O O Hf Hf O O O O O Hf O O O O O Hf O O O Hf O O O O O O Hf O O Hf Hf Hf O O O O O Hf O O Hf Hf Hf O O Hf O O Hf O O O O Hf Hf O O Hf O Hf O Hf Hf O Hf Hf O Ta O O V O V O O O O O O O V O O O O V V O O O V O O O Ta", "tags": "1111101001001000110101010100110100111100100110101001001000011110010110111121112112111211121211222122111121221212211111122222212121221122221222221111111111111111111111111111", "positions_angstrom": [[9.517, 3.004, 12.392], [7.578, 7.488, 12.972], [2.776, 8.436, 10.692], [8.965, 9.504, 12.518], [7.174, 6.556, 16.254], [1.683, 9.349, 5.949], [9.269, 6.652, 9.648], [3.358, 4.165, 8.544], [4.925, 0.256, 5.706], [8.623, 7.798, 10.583], [9.61, 0.079, 6.133], [5.833, 0.377, 8.173], [3.633, 1.829, 11.51], [0.012, 7.313, 8.825], [5.95, 8.423, 5.377], [5.747, 9.278, 8.443], [8.353, 1.691, 10.023], [2.782, 2.976, 12.266], [7.364, 8.308, 6.221], [6.376, 0.825, 12.226], [2.105, 6.207, 7.792], [2.028, 5.558, 12.752], [8.967, 1.576, 5.955], [10.13, 1.51, 12.666], [4.511, 8.769, 7.498], [5.344, 8.696, 9.918], [7.072, 8.589, 7.804], [4.584, 9.181, 5.904], [9.504, 0.561, 10.349], [3.092, 0.337, 11.786], [1.116, 0.447, 8.254], [5.093, 1.805, 12.152], [8.209, 4.13, 6.645], [3.106, 8.949, 5.226], [10.346, 6.998, 12.449], [1.908, 3.574, 14.725], [7.044, 1.002, 10.732], [6.044, 9.745, 12.59], [8.014, 2.541, 6.877], [8.266, 6.064, 8.546], [8.956, 7.886, 12.175], [0.682, 6.831, 7.42], [0.907, 7.991, 6.342], [0.811, 9.726, 11.972], [6.528, 8.57, 13.597], [1.533, 2.036, 8.239], [9.965, 0.105, 11.862], [8.243, 2.182, 8.449], [1.648, 5.433, 10.34], [2.145, 10.183, 7.261], [6.48, 2.259, 6.469], [2.099, 9.836, 11.03], [10.131, 0.107, 7.69], [10.202, 5.732, 6.764], [7.229, 1.368, 13.462], [7.892, 6.78, 6.052], [8.597, 5.654, 6.996], [3.987, 2.076, 7.279], [8.492, 9.428, 5.813], [9.762, 5.48, 10.634], [1.924, 3.971, 13.187], [3.966, 6.398, 9.603], [8.768, 2.974, 10.955], [5.31, 1.259, 6.91], [0.48, 10.253, 5.255], [3.601, 2.035, 9.912], [3.064, 2.584, 8.477], [1.499, 10.441, 9.692], [4.481, 7.164, 12.077], [2.675, 5.5, 9.112], [4.204, 7.675, 10.547], [0.598, 5.668, 11.628], [3.534, 4.752, 17.014], [2.107, 5.346, 19.07], [1.982, 9.32, 22.961], [4.325, 5.274, 14.124], [8.755, 9.896, 16.212], [5.353, 0.402, 19.089], [8.98, 9.32, 22.959], [2.335, 3.133, 16.672], [2.112, 6.526, 20.704], [3.732, 8.994, 24.773], [3.65, 5.497, 21.196], [8.724, 3.578, 13.638], [0.367, 2.653, 20.865], [1.977, 1.348, 22.759], [0.488, 4.009, 19.349], [9.22, 1.121, 15.527], [5.589, 5.38, 18.896], [5.481, 4.069, 22.959], [8.778, 0.388, 19.134], [8.982, 4.072, 22.962], [7.03, 9.641, 19.384], [9.872, 8.506, 15.273], [3.73, 1.301, 24.713], [0.23, 6.554, 24.724], [3.732, 10.433, 23.243], [8.541, 8.384, 19.897], [7.231, 6.552, 24.719], [1.982, 4.072, 22.958], [0.446, 7.85, 20.46], [3.618, 10.426, 21.02], [3.13, 7.659, 19.312], [5.486, 1.756, 20.651], [0.234, 3.742, 24.772], [9.17, 5.678, 18.643], [5.481, 7.848, 24.349], [0.23, 10.435, 23.244], [7.326, 4.297, 19.373], [7.23, 3.742, 24.774], [1.823, 2.611, 18.747], [0.23, 8.996, 24.772], [8.979, 1.348, 22.762], [3.71, 2.517, 20.714], [7.834, 2.426, 15.006], [1.698, 9.284, 15.633], [1.014, 7.272, 17.142], [8.952, 1.719, 20.675], [9.183, 6.66, 20.627], [8.98, 7.848, 24.35], [8.982, 6.6, 22.765], [3.732, 6.552, 24.721], [5.48, 2.597, 24.349], [5.478, 1.347, 22.763], [0.23, 1.302, 24.716], [2.034, 1.485, 20.546], [7.229, 8.994, 24.774], [3.491, 9.799, 17.488], [5.479, 6.595, 22.766], [10.45, 9.764, 17.496], [8.981, 2.597, 24.348], [1.98, 7.849, 24.353], [0.088, 0.208, 21.104], [7.156, 0.271, 21.111], [0.231, 5.187, 23.25], [5.482, 9.319, 22.957], [3.732, 5.186, 23.248], [7.232, 1.301, 24.72], [10.367, 9.519, 19.524], [7.232, 5.184, 23.247], [1.98, 6.6, 22.768], [1.981, 2.597, 24.345], [7.232, 10.435, 23.246], [3.731, 3.743, 24.773], [3.978, 5.976, 18.309], [9.061, 3.201, 19.21], [0.278, 5.346, 21.018], [3.794, 6.686, 13.694], [6.149, 3.364, 15.901], [9.633, 5.168, 16.829], [6.83, 1.028, 16.544], [0.385, 4.016, 12.348], [7.208, 8.935, 17.43], [2.396, 7.114, 14.696], [5.464, 8.48, 19.734], [5.298, 7.788, 14.437], [7.183, 2.881, 20.885], [0.817, 7.535, 15.574], [6.037, 2.817, 18.682], [4.783, 7.323, 17.116], [7.578, 5.484, 20.946], [0.505, 4.172, 17.214], [6.244, 7.831, 16.277], [5.703, 2.222, 17.034], [10.166, 5.955, 15.429], [1.822, 10.287, 19.197], [4.035, 2.014, 16.776], [1.766, 10.179, 17.024], [7.172, 9.12, 15.006], [8.521, 4.045, 16.418], [1.598, 1.214, 16.448], [3.901, 9.484, 19.331]]}, "structure_after_r2SCAN": {"cell_angstrom": [10.5, 10.5, 30.0], "elements": "Si O O O O Si Si O O O Si O Si O O Si Si O Si Si O O O O O O O Si O O Si O O O O O O O Si O Si Si O O Si O Si O O O O Si O O O O Si O O O Si O O Si O O Si O O Si Si Si O O O O Hf O O Hf Hf O O O O O Hf O O O O O Hf O O O Hf O O O O O O Hf O O Hf Hf Hf O O O O O Hf O O Hf Hf Hf O O Hf O O Hf O O O O Hf Hf O O Hf O Hf O Hf Hf O Hf Hf O Ta O O V O V O O O O O O O V O O O O V V O O O V O O O Ta", "tags": "1111101001001000110101010100110100111100100110101001001000011110010110111121112112111211121211222122111121221212211111122222212121221122221222221111111111111111111111111111", "positions_angstrom": [[9.581, 3.091, 12.306], [7.606, 7.558, 12.927], [2.812, 8.47, 10.773], [8.962, 9.588, 12.47], [7.307, 6.708, 16.185], [1.683, 9.349, 5.949], [9.255, 6.683, 9.64], [3.358, 4.165, 8.544], [4.925, 0.256, 5.706], [8.627, 7.865, 10.542], [9.61, 0.079, 6.133], [5.833, 0.377, 8.173], [3.649, 1.882, 11.497], [0.012, 7.313, 8.825], [5.95, 8.423, 5.377], [5.747, 9.278, 8.443], [8.385, 1.722, 10.003], [2.84, 3.083, 12.208], [7.364, 8.308, 6.221], [6.405, 0.9, 12.189], [2.105, 6.207, 7.792], [2.054, 5.685, 12.675], [8.967, 1.576, 5.955], [10.174, 1.596, 12.614], [4.511, 8.769, 7.498], [5.35, 8.71, 9.917], [7.072, 8.589, 7.804], [4.584, 9.181, 5.904], [9.543, 0.604, 10.323], [3.073, 0.411, 11.807], [1.116, 0.447, 8.254], [5.114, 1.864, 12.123], [8.209, 4.13, 6.645], [3.106, 8.949, 5.226], [10.383, 7.107, 12.398], [2.027, 3.783, 14.653], [7.073, 1.056, 10.702], [6.052, 9.824, 12.525], [8.014, 2.541, 6.877], [8.266, 6.064, 8.546], [8.975, 7.968, 12.128], [0.682, 6.831, 7.42], [0.907, 7.991, 6.342], [0.821, 9.776, 11.985], [6.574, 8.668, 13.527], [1.533, 2.036, 8.239], [9.992, 0.173, 11.842], [8.243, 2.182, 8.449], [1.615, 5.439, 10.296], [2.145, 10.183, 7.261], [6.48, 2.259, 6.469], [2.114, 9.875, 11.05], [10.131, 0.107, 7.69], [10.202, 5.732, 6.764], [7.275, 1.463, 13.399], [7.892, 6.78, 6.052], [8.597, 5.654, 6.996], [3.987, 2.076, 7.279], [8.492, 9.428, 5.813], [9.741, 5.536, 10.659], [1.993, 4.104, 13.105], [3.949, 6.418, 9.606], [8.825, 3.026, 10.882], [5.31, 1.259, 6.91], [0.48, 10.253, 5.255], [3.614, 2.029, 9.898], [3.064, 2.584, 8.477], [1.523, 10.422, 9.683], [4.585, 7.171, 12.042], [2.675, 5.5, 9.112], [4.218, 7.693, 10.54], [0.612, 5.752, 11.598], [3.719, 4.889, 17.23], [1.983, 5.693, 18.869], [2.11, 9.595, 22.694], [4.329, 5.372, 14.129], [8.786, 10.111, 16.051], [5.439, 0.647, 18.803], [9.108, 9.595, 22.693], [2.493, 3.409, 16.585], [2.077, 6.87, 20.421], [3.86, 9.269, 24.507], [3.896, 5.953, 20.492], [8.758, 3.723, 13.502], [0.455, 2.936, 20.663], [2.105, 1.622, 22.493], [0.521, 4.287, 19.14], [9.305, 1.329, 15.402], [5.942, 5.69, 18.65], [5.609, 4.343, 22.693], [8.85, 0.61, 18.878], [9.11, 4.347, 22.696], [7.076, 9.841, 19.187], [9.885, 8.698, 15.088], [3.858, 1.576, 24.447], [0.358, 6.828, 24.458], [3.86, 10.708, 22.976], [8.62, 8.651, 19.72], [7.359, 6.827, 24.452], [2.11, 4.346, 22.691], [0.505, 8.139, 20.219], [3.726, 10.732, 20.755], [3.115, 8.0, 19.057], [5.58, 2.003, 20.382], [0.361, 4.017, 24.506], [9.293, 5.881, 18.472], [5.608, 8.122, 24.083], [0.358, 10.71, 22.977], [7.476, 4.511, 19.16], [7.357, 4.017, 24.508], [1.912, 2.91, 18.564], [0.358, 9.27, 24.506], [9.106, 1.623, 22.496], [3.824, 2.815, 20.497], [7.901, 2.602, 14.886], [1.701, 9.546, 15.328], [1.003, 7.527, 16.922], [9.046, 1.952, 20.415], [9.242, 6.915, 20.385], [9.108, 8.123, 24.084], [9.11, 6.874, 22.499], [3.86, 6.826, 24.455], [5.608, 2.871, 24.082], [5.606, 1.622, 22.496], [0.358, 1.576, 24.449], [2.13, 1.781, 20.303], [7.357, 9.268, 24.507], [3.547, 10.038, 17.196], [5.606, 6.87, 22.499], [10.539, 9.977, 17.258], [9.109, 2.871, 24.082], [2.108, 8.124, 24.087], [0.207, 0.478, 20.845], [7.249, 0.525, 20.864], [0.359, 5.462, 22.984], [5.61, 9.593, 22.691], [3.86, 5.46, 22.982], [7.359, 1.576, 24.454], [10.436, 9.801, 19.264], [7.359, 5.459, 22.981], [2.107, 6.874, 22.502], [2.109, 2.872, 24.079], [7.36, 10.71, 22.98], [3.858, 4.018, 24.507], [4.184, 6.182, 18.493], [9.164, 3.361, 18.935], [0.339, 5.628, 20.833], [3.892, 6.811, 13.668], [6.209, 3.526, 15.734], [9.71, 5.394, 16.601], [6.915, 1.194, 16.409], [0.446, 4.093, 12.304], [7.329, 9.102, 17.301], [2.485, 7.306, 14.574], [5.484, 8.732, 19.552], [5.365, 7.885, 14.392], [7.295, 3.11, 20.675], [0.841, 7.772, 15.352], [6.12, 3.059, 18.497], [4.936, 7.527, 17.109], [7.7, 5.702, 20.75], [0.583, 4.415, 16.993], [6.336, 7.96, 16.199], [5.772, 2.391, 16.88], [10.233, 6.139, 15.184], [1.912, 10.59, 18.936], [4.116, 2.175, 16.602], [1.83, 10.417, 16.744], [7.222, 9.277, 14.896], [8.599, 4.239, 16.259], [1.676, 1.482, 16.281], [3.945, 9.766, 19.047]]}, "run_times": ["melt and quench of 2 cells with the learned potential PET-MAD, 64 runs (172 atoms): 4,335 to 5,712 s each on 4 vCPUs (AMD EPYC).", "r²SCAN relaxation, 128 runs (172 atoms): 114 to 1,247 s each on 16 vCPUs (AMD EPYC, Intel Xeon).", "HSE06 single point, 4 runs (172 atoms): 740 to 2,369 s each on 16 vCPUs (AMD EPYC, Intel Xeon)."]}